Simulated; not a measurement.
{"formula": "Zr2Cr3Mn", "space_group": "C2/m", "property": "plasma frequency and Fermi velocity", "method": {"name": "r²SCAN", "program": "The DFT code and BoltzTraP2 26.3.1", "known_error": "In our tests on 28 metals, its plasma frequencies missed the measured ones by 13% in the median and were mostly too high, most of all in the magnets Fe and FeSn, at 1.7 and 2.6 times the measured."}, "notes": ["BoltzTraP2 interpolated the bands from 595 irreducible k-points. The sums over the Fermi surface are at 300 K, without spin–orbit coupling. The plasma frequency is Drude's, unscreened. All electrons are taken to have one mean free path λ, which isn't calculated. Correlations that make electrons heavier are left out.", "These are the figures of the magnetic order that is given, and can change much with that order.", "The remaining notes are on the crystal's structure and ground state.", "r²SCAN puts the magnetic metals Cr, Fe and Co too low in energy beside many of their compounds, so one that has been made can seem unstable, most of all where that element is among its competing phases.", "r²SCAN can give a metal moments that are too large, or that the real one lacks, and can choose the wrong order.", "r²SCAN's large moments on Cr made several metals' volumes over 5% too large in our tests."], "structure": {"cell": {"a": 8.769, "b": 5.373, "c": 5.32, "beta": 127.34}, "sites": [["Zr", "4i", 0.3749, 0, 0.6242], ["Cr", "2a", 0, 0, 0], ["Cr", "4e", 0.25, 0.25, 0], ["Mn", "2c", 0, 0, 0.5]], "relaxed_in": "r²SCAN", "starting_structure": "a calculated one from the Alexandria database"}, "values": {"plasma_frequency_eV": 2.81, "rms_fermi_velocity_1e5_m_per_s": 2.72, "resistivity_times_mean_free_path_1e-16_ohm_m2": 18.0, "lowest_plasma_frequency_eV": 2.49, "highest_plasma_frequency_eV": 2.98, "resistivity_times_mean_free_path_along_best_axis_1e-16_ohm_m2": 16.4, "resistivity_times_mean_free_path_along_worst_axis_1e-16_ohm_m2": 22.3, "spin_polarisation_of_current_percent": 8}, "ground_state": {"method": "r²SCAN", "program": "dft", "energy_above_hull_meV_per_atom": 76, "magnetic_order": "ferrimagnetic"}, "notes_on_the_results": {"notes": ["The plasma frequency is 2.98 eV along c, 2.93 along b and 2.49 normal to the bc plane, with a root mean square of 2.81.", "The resistivity times λ is 16.4 × 10⁻¹⁶ Ω m² along b, 16.4 along c and 22.3 normal to the bc plane, with a harmonic mean of 18.0.", "The mean plasma frequency is 2.07 eV for the spin of the positive moments and 1.90 eV for the spin of the negative moments, which add in squares. In these sums the two spins have 0.34 and 0.34 states per eV and atom, with root-mean-square velocities of 2.83 and 2.60 × 10⁵ m/s. With one relaxation time, the current's spin polarisation is 8%, in favour of the spin of the positive moments.", "The remaining notes are on the crystal's structure and ground state.", "The crystal's relaxation began in space group R-3m with 6 atoms in the primitive cell, and didn't keep that symmetry."]}, "run_times": {"this_property": ["r²SCAN single point with band energies, 3 runs (6 atoms, 1,024 k-points, spin-polarised): from 22 s (bands at 205 k-points) to 28 s (bands at 320 k-points) on 16 vCPUs (AMD EPYC), summing to 77 s.", "BoltzTraP2, band interpolation and Boltzmann transport, 2 runs (6 atoms, 10 bands): 6 s (205 irreducible k-points) and 6 s (595 irreducible k-points) on 4 vCPUs (Intel Xeon).", "Together these used 21 vCPU-minutes."]}}